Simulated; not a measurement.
{"formula": "Sc2VIr5B2", "space_group": "P4/mbm", "property": "magnetic ground state among collinear orders", "method": {"name": "r²SCAN", "program": "dft", "known_error": "On metals of V to Ni other than oxides and halides in our tests, it told rightly whether a magnet has a net moment or is an antiferromagnet in 82 of 96, made strong magnets' net moments 14% too large on average, and gave moments to 13 of 22 that have no magnetic order. Its competing phases and elements may have used one too. Put on one zero, their energies agreed within 0.13 meV per atom in nine of ten, but about one magnetic run in fifty ended in another state."}, "notes": ["The moments are spins alone, and a site's is that within a sphere whose radius is about 0.4 of its atom's shortest bond.", "A label such as Ir2 counts that element's sites, in the structure's order.", "The values with spin–orbit coupling rest on a further run, with no atom moved and the spins started along c. All the others leave it out.", "r²SCAN can give a metal moments that are too large, or that the real one lacks, and can choose the wrong order."], "caution": "Some of these results are doubtful; see the notes after them.", "values": {"magnetic_order": "antiferromagnetic", "kind_of_order_is_decided_in_this_method": true, "net_moment_μB_per_formula_unit": 0.0, "site_moments_μB": {"V": [1.17, -1.17], "Ir2": [0.1, -0.1]}, "with_spin_orbit": {"sizes_of_spin_moments_μB": {"V": 1.14}}, "without_it_on_the_same_k_points": {"sizes_of_spin_moments_μB": {"V": 1.15}}, "list_of_orders": [{"order": "the ground state's order (spins opposed in none of the V–V pairs at 3.07 Å and all at 6.62 Å)", "energy_meV_per_magnetic_atom": -9.0}, {"order": "spins opposed in none of the V–V pairs at 3.07 Å and half at 6.62 Å", "energy_meV_per_magnetic_atom": -4.2}, {"order": "parallel spins", "energy_meV_per_magnetic_atom": 0}, {"order": "spins opposed in half of the V–V pairs at 3.07 Å and all at 6.62 Å", "energy_meV_per_magnetic_atom": 10.6}, {"order": "spins opposed in all of the V–V pairs at 3.07 Å and none at 6.62 Å", "energy_meV_per_magnetic_atom": 135}]}, "structure": {"cell": {"a": 9.37, "c": 3.065}, "sites": [["Sc", "4g", 0.1765, 0.6765, 0], ["V", "2a", 0, 0, 0], ["Ir", "2c", 0, 0.5, 0.5], ["Ir", "8j", 0.0706, 0.2184, 0.5], ["B", "4g", 0.3775, 0.8775, 0]], "relaxed_in": "r²SCAN", "starting_structure": "a measured one from the Crystallography Open Database"}, "ground_state": {"method": "r²SCAN", "program": "dft", "energy_above_hull_meV_per_atom": 19}, "notes_on_the_results": {"notes": ["By their coarse meshes of k-points, the list's energies can be several meV off.", "Spins are parallel out to 6.13 Å, and opposed in all of the V–V pairs at 6.63 Å and in all at 7.30 Å. The spins form alternating (100) layers, 4.7 Å apart.", "This is the lowest state found from nine collinear starts. The list's distances and energies, per V, are from rougher runs with fewer k-points, on the structure relaxed from parallel spins. With the two compared states relaxed and with the full k-points, this state lies 8.6 meV per V below parallel spins. The list leaves out further states, from +28 up."]}}